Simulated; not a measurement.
{"formula": "LaYIn4", "space_group": "F-43m", "property": "optical response and colour of a metal", "method": {"name": "r²SCAN", "program": "dft", "known_error": "In our tests on 21 metals, its reflectance near 633 nm missed the measured one by 4 percentage points in the median, but by 19 to 28 in copper, TiN and AuAl₂, and in an earlier test by 38 in VN."}, "notes": ["The spectrum is that of independent particles, without local fields or spin–orbit coupling. The free electrons' damping isn't calculated, but taken as 0.1 eV. The transitions between bands are smeared by 0.1 eV, and their lifetimes, which would smooth peaks and dips, are left out.", "A reflectance is a flat surface's at normal incidence, and the colour is that of its mirror reflection in daylight. They and ε are means over polarisations. The film is free-standing and has that mean ε, and the sunlight is AM1.5G. The sphere is far smaller than the wavelength, and a value for a range is a mean over photon energy. The dip is the lowest clear local minimum from 390 to 750 nm, and its place is only rough.", "r²SCAN misplaces the f levels of La, so the transitions from or to them are unreliable.", "The lowest plasmon is taken as the first energy at which ε₁ rises through zero with an ε₂ under 2, or under 5 if that zero is sharp. The strongest peak of energy loss can lie far higher. Over 8 eV ε₁ often grazes zero, so the plasmon can be many eV wide, and another zero could have counted. Its energy hasn't been tested against measurement."], "values": {"unscreened_plasma_energy_of_free_electrons_eV": 3.35, "lowest_plasmon_eV": 11.94, "interband_onset_eV": null, "reflectance_percent": {"450 nm": 51, "550 nm": 63, "633 nm": 63, "650 nm": 61}, "permittivity_at_633_nm": {"ε1": -2.3, "ε2": 34}, "dip_in_reflectance": {"wavelength_nm": 460, "reflectance_percent": 50}, "interband_ε2": {"0.5 eV": 28, "0.75 eV": 40, "1 eV": 53, "1.25 eV": 44, "1.5 eV": 34, "2 eV": 34, "3 eV": 22, "5 eV": 6.1}, "plasmonic_quality_−ε1/ε2_at_633_nm": 0.07, "colour_CIELAB": {"L*": 83, "a*": 1, "b*": 9, "C*": 9}, "sunlight_absorbed_by_an_opaque_piece_percent": 39, "daylight_through_a_10_nm_film_percent": 19, "absorption_of_a_small_sphere_in_water_um2_per_um3": {"400 to 700 nm": 12, "700 to 1350 nm": 3.6}, "mean_interband_ε2_from_800_to_2500_nm": 41}, "structure": {"cell": {"a": 8.573}, "sites": [["La", "4a", 0, 0, 0], ["Y", "4c", 0.25, 0.25, 0.25], ["In", "16e", 0.6249, 0.6249, 0.6249]], "relaxed_in": "r²SCAN", "starting_structure": "a calculated one from the Alexandria database"}, "ground_state": {"method": "r²SCAN", "program": "dft", "energy_above_hull_meV_per_atom": 89, "magnetic_order": "none"}, "notes_on_the_results": {"notes": ["The mean ε₁ first rises through zero at 0.48 eV, but with an ε₂ of 38 that is too damped to count as a plasmon. The lowest zero that is sharp, or has little loss, is the plasmon at 11.94 eV.", "Up to 8 eV, the mean ε₂ of the transitions between bands has local peaks of 53 at 1.0 eV and 23 at 2.9 eV. It is already over 1 at 0.3 eV, the lowest energy that is looked at, so no onset is given. A clear window, in which it stays under 1 just above the plasmon, is looked for only where the plasmon lies under 5 eV.", "Between 0.5 and 5 eV, a small sphere of it in water absorbs with its most prominent peak at 2.54 eV, where its cross-section for each volume is 17 μm² per μm³ and ε is −1.7 + 16i. By 5 eV that cross-section has risen further, to 75. The sphere's plasmon needs ε₁ near −3.5 and a small ε₂."]}, "run_times": {"this_property": ["r²SCAN single point with independent-particle optics (6 atoms, 7×7×7 k-mesh, 99 bands, k·p interpolation between the k-points): 34 s on 4 vCPUs (Intel Xeon)."]}}